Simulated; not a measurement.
{"formula": "Mg2PdO4", "space_group": "Imma", "property": "Bader charges", "method": {"name": "r²SCAN, with Bader's analysis of the density", "program": "our DFT code", "known_error": "In our tests on over 100 crystals, our DFT code's and VASP's mean charges of an element differed by 0.01 e in the median, and by about 0.3 e at most, in perchlorates, where our DFT code's match a calculation with all the electrons."}, "notes": ["Sites are numbered by element in the order of the structure's list, and are given only where an element's atoms differ by 0.05 e or more.", "A Bader charge is not an oxidation state: in a salt it's usually smaller, and in an alloy it also counts how the atoms share the space.", "Our own script averages the atoms' charges, and gives any maximum of the density on a bond between two like atoms of a non-metal or metalloid to those atoms."], "caution": "The crystal's structure or ground state is in some doubt; see the notes after the results.", "structure": {"cell": {"a": 5.928, "b": 6.043, "c": 8.519}, "sites": [["Mg", "4c", 0.25, 0.25, 0.25], ["Mg", "4e", 0, 0.25, 0.6425], ["Pd", "4a", 0, 0, 0], ["O", "8h", 0, 0.0194, 0.2355], ["O", "8i", 0.2265, 0.25, 0.0029]], "relaxed_in": "r²SCAN", "starting_structure": "a calculated one, made by putting other elements into a structure from the Materials Project or the Crystallography Open Database and relaxing it with the learned potential PET-OMat"}, "values": {"mean_charges_e": {"Mg": 1.75, "Pd": 1.48, "O": -1.24}, "charges_of_unlike_sites_e": {"O1": -1.37, "O2": -1.12}, "mean_basin_volumes_Å3": {"Mg": 4.9, "Pd": 10.9, "O": 13.9}}, "ground_state": {"method": "r²SCAN", "program": "our DFT code", "energy_above_hull_meV_per_atom": 17, "magnetic_order": "none"}, "notes_on_the_results": {"notes": ["The remaining notes are on the crystal's structure and ground state.", "The crystal lies 17 meV per atom above another structure of this formula, one built by analogy with a form of Ni₂PdO₄, in space group Cmmm.", "In our tests on compounds of Rh, Ir, Pd, Pt or Au with oxygen or a halogen, so narrow a gap in r²SCAN was typically 45 to 65% narrower than HSE06's, which may itself be too wide."]}, "run_times": {"this_property": ["Our DFT code, r²SCAN single point with Bader charges (14 atoms, 288 k-points): 17 s on 4 vCPUs (AMD EPYC)."]}}